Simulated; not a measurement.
{"formula": "Cs3NpO2Cl4", "space_group": "C2/c", "property": "a calculation that gave no result", "of": {"calculation": "harmonic phonons", "settings": {"functional": "r2SCAN", "listed": true}}, "method": {"name": "harmonic phonons, for the crystal as relaxed in r²SCAN+rVV10", "program": "dft"}, "notes": ["The remaining notes are on the crystal's structure and ground state.", "A partly filled 5f shell has several states in r²SCAN, and a calculation can end in one that is up to 0.1 eV per atom above the lowest, with another gap and another ranking of the magnetic orders.", "The ground state's moments on neptunium are the spins alone, without the orbital moments that spin–orbit coupling brings. The real moments on neptunium, and their order, may be quite different, or they may vanish.", "r²SCAN puts the filled 5f levels of neptunium too high and the empty ones too low, so the real gap may be much wider than r²SCAN's, as it was by 1.5 to 2 eV in our tests of three dioxides.", "With spin–orbit coupling a gap in r²SCAN+rVV10 is usually too narrow, so it needn't be nearer the real one than the gap without.", "r²SCAN+rVV10 can choose the wrong magnetic order, or give one to a crystal that really has none."], "caution": "The crystal's structure or ground state is in some doubt; see the notes after the results.", "structure": {"cell": {"a": 15.575, "b": 7.166, "c": 12.657, "beta": 117.57}, "sites": [["Cs", "4e", 0, 0.0741, 0.25], ["Cs", "8f", 0.1508, 0.3102, 0.6274], ["Np", "4c", 0.25, 0.25, 0], ["O", "8f", 0.1983, 0.1053, 0.8665], ["Cl", "8f", 0.0959, 0.1793, 0.0468], ["Cl", "8f", 0.1533, 0.4442, 0.3641]], "relaxed_in": "r²SCAN+rVV10", "starting_structure": "a measured one from the Crystallography Open Database"}, "ground_state": {"method": "r²SCAN+rVV10", "program": "dft", "energy_above_hull_meV_per_atom": 11, "magnetic_order": "ferromagnetic", "kind_of_order_is_decided_in_this_method": false}, "notes_on_the_results": {"notes": ["It was stopped before it finished.", "The remaining notes are on the crystal's structure and ground state.", "The magnetic order is undecided, since the lowest states are too close to rank with confidence. The spins lie 7.2 Å or more apart and hardly couple, so they would be paramagnetic at all but the lowest temperatures."]}, "run_times": {"this_calculation": ["r²SCAN+rVV10 single point, 35 runs (20 atoms, 48 k-points, spin-polarised): 20 to 32 min each on 16 vCPUs (AMD EPYC), summing to 16 h.", "r²SCAN+rVV10 single point, 32 runs (40 atoms, 24 k-points, spin-polarised): 20 to 50 min each on 32 vCPUs, summing to 17 h.", "r²SCAN+rVV10 single point, with its SCF unconverged, 11 runs (40 atoms, 24 k-points, spin-polarised): 48 min to 1.8 h each on 16 vCPUs (AMD EPYC), summing to 11 h.", "PBEsol+U single point, 4 runs (20 atoms, spin-polarised): from 19 s (12 k-points, light settings) to 55 s (24 k-points) on 4 vCPUs (AMD EPYC), summing to 2.2 min.", "PBEsol+U single point, 2 runs (20 atoms, spin-polarised): 36 s (60 k-points) and 95 s (24 k-points) on 16 vCPUs (AMD EPYC).", "PBEsol+U search for the lowest filling of the orbitals, 2 runs (20 atoms, 4 k-points, spin-polarised, light settings): 15 s to 3.1 min each on 4 vCPUs (AMD EPYC).", "PBEsol+U relaxation (20 atoms, 24 k-points, spin-polarised, 5 steps): 94 s on 16 vCPUs (AMD EPYC).", "PBEsol+U single point with band energies, 2 runs (20 atoms, 60 k-points, spin-polarised): 33 s (bands at 24 k-points) and 48 s (bands at 53 k-points) on 16 vCPUs (AMD EPYC).", "PBEsol+U DFPT permittivity and Born charges with their ground state (20 atoms, 24 k-points, spin-polarised): 4.2 min on 16 vCPUs (AMD EPYC).", "Together these used 975 vCPU-hours."]}}